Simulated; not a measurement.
{"conductor": "Mo (bcc)", "boundary": "Σ11 (332)[1-10] symmetric tilt boundary", "disorientation_deg": 50.5, "guest": "N", "series": ["The resistance that guests add to the Σ11 (332)[1-10] symmetric tilt boundary of Mo (bcc)", "The resistance that N adds to conductors' grain boundaries"], "method": "Landauer transmission at zero bias between two semi-infinite perfect crystals, from plane-wave PAW DFT in our DFT code, in r²SCAN, PBEsol and LAK (the meta-GGA of Lebeda, Aschebrock and Kümmel), all on one structure. The junction's potential comes from a slab of 73 atoms, with about 15 Å or more of each crystal, k-points that span 38 Å or more, a Gaussian smearing of 0.1 eV and no search for lower electronic states. Each crystal's potential comes from a bulk run of its own. The plane waves fade out smoothly around 510 eV in r²SCAN, 480 eV in PBEsol and 570 eV in LAK. The conductance per area, G, is averaged over the electrons' energies at 300 K, with the atoms at rest, and is summed over 1,140 inequivalent k-points in r²SCAN, which the program refined. With G₁ and G₂ the perfect crystals' ballistic conductances, the specific resistance is 1/G − (1/G₁ + 1/G₂)/2, a formula that takes the arriving electrons' directions to be randomised. 1 fΩ m² is 10⁻¹⁵ Ω m². Those sizes and methods are of the cell with 4.3 guests per nm². The clean boundary has the same cutoffs, in its own repeat.", "structure_found_by": "The clean boundary is flat, ordered and at 0 K. 5,443 trials on interatomic potentials, ranked by the learned potential PET-MAD, proposed its forms. r²SCAN relaxed the best in a periodic bicrystal, whose boundaries are about 13 Å apart, and this is the lowest that ended soundly, or the simplest that ties with it. It was then set between two perfect crystals at r²SCAN's lattice, which were held at the offset of that bicrystal's grains, and r²SCAN relaxed the 19 Å between them again, in a slab with about 7 Å or more of each. At 1.07 guests per nm², a learned potential proposed the guest's sites, r²SCAN relaxed 7 of them, and the lowest sound one was taken. Each denser cell starts from that site in a smaller repeat, with no new search, so it needn't be the lowest form at its coverage, and whether it would form wasn't calculated. Every cell was relaxed as a bicrystal with guests at one of its two boundaries, whose grains could part and slide, and then between perfect crystals as the clean one was. The guests are an ordered array, and not a random one. The dilute guest had no moment over 0.1 μB, so no cell has spin.", "tests": "On 15 ordered grain boundaries in 11 conductors, 25 Å of each crystal in the slab changed the resistance by at most 0.5%. Relaxing a region about 10 Å thicker around each of those boundaries changed its resistance by at most 2%. As a second code, SIESTA with TBtrans repeated 200 of our smaller ordered boundaries in PBEsol, on the same structures and by the same formula. Of those, 95 had a guest, and 183 were drawn at random. It gave no result on 2 more. Our DFT code's whole resistance differed from SIESTA's by a median 1.3%, and by at most 20%. In seven null tests, in which the guest was the host's own atom in a shaken supercell, the resistance came within 1.5% of the clean boundary's, and our margin for a real change is twice that. Without the refined run, what the guests add in the main method moved by a median 0.2% of the clean boundary's resistance, and by at most 3%, in 51 cells of 19 cases. A null test at copper's coherent twin was then 3.6% off, so without that run the margin is 7% at a boundary that reflects under a tenth.", "lab_check": "We found no usable measurement of what a known amount of an impurity adds to a boundary's resistance. On elemental metals' clean boundaries this method missed its lab check, as in earlier studies, since real polycrystals resisted up to several times as much.", "the_dilute_site": {"about": "In r²SCAN, PBEsol and RPBE, on r²SCAN's structures, scaled to each method's lattice, at a fixed length and at 0 K. A negative energy favours the boundary over the guest's lowest site in the bulk. In 20 tests, twice the area moved such an energy by about 0.04 eV on average (3 to 6% of the mean size), and by 0.2 eV at most. The lab check above isn't of these energies.", "sort": "an added atom", "distance_from_the_boundary's_plane_A": 0.69, "segregation_energy_eV": {"r²SCAN": -2.26, "PBEsol": -2.26, "RPBE": -2.09}}, "by_coverage": [{"guests_per_nm2": 1.07, "guests'_spacing_along_their_rows_and_between_those_A": [10.3, 9.0], "doubts": ["Some of these results are doubtful; see the notes after them."], "results": {"r²SCAN": {"specific_resistance_fOhm_m2": 0.934, "conductance_per_fOhm_m2": 0.5667, "perfect_crystal's_ballistic_conductance_per_fOhm_m2": 1.2, "percent_of_channels_reflected": 52.9, "program's_estimate_of_the_k_sum's_error_in_the_conductance_percent": 0.9}, "PBEsol": {"specific_resistance_fOhm_m2": 0.9, "conductance_per_fOhm_m2": 0.5877, "perfect_crystal's_ballistic_conductance_per_fOhm_m2": 1.25, "percent_of_channels_reflected": 52.9, "program's_estimate_of_the_k_sum's_error_in_the_conductance_percent": 0.9}, "LAK": {"specific_resistance_fOhm_m2": 0.98, "conductance_per_fOhm_m2": 0.5421, "perfect_crystal's_ballistic_conductance_per_fOhm_m2": 1.16, "percent_of_channels_reflected": 53.2, "program's_estimate_of_the_k_sum's_error_in_the_conductance_percent": 0.9}}, "clean_boundary's_specific_resistance_fOhm_m2": {"r²SCAN": 0.914, "PBEsol": 0.886, "LAK": 0.957}, "added_resistance_fOhm_m2": {"r²SCAN": 0.019, "PBEsol": 0.014, "LAK": 0.023}, "added_as_percent_of_the_clean": {"r²SCAN": 2, "PBEsol": 2, "LAK": 2}, "agreement": "The change is within our margin of 3% in every method.", "in_r²SCAN": {"guest's_neighbours_within_1.25_times_its_shortest_bonds_A": {"Mo": [2.08, 2.08, 2.1, 2.11, 2.16, 2.17]}, "widening_over_the_clean_boundary_A": 0.03, "grains'_slide_from_the_start_A": 0.04, "largest_change_in_a_distance_under_3.5_A_from_the_start_A": 0.03, "guest's_Bader_charge_e": -1.52}, "notes_on_the_results": {"doubts": ["In r²SCAN and PBEsol and LAK this cell or the clean one lacks the second, refined self-consistent run, so their difference is less sure.", "In the transmission's longer slab r²SCAN leaves a force of 0.13 eV/Å on a relaxed atom."]}}, {"guests_per_nm2": 4.3, "guests'_spacing_along_their_rows_and_between_those_A": [4.5, 5.2], "doubts": ["Some of these results are doubtful; see the notes after them."], "results": {"r²SCAN": {"specific_resistance_fOhm_m2": 1.06, "conductance_per_fOhm_m2": 0.5298, "perfect_crystal's_ballistic_conductance_per_fOhm_m2": 1.2, "percent_of_channels_reflected": 56.0, "program's_estimate_of_the_k_sum's_error_in_the_conductance_percent": 0.8}, "PBEsol": {"specific_resistance_fOhm_m2": 1.0, "conductance_per_fOhm_m2": 0.5548, "perfect_crystal's_ballistic_conductance_per_fOhm_m2": 1.25, "percent_of_channels_reflected": 55.5, "program's_estimate_of_the_k_sum's_error_in_the_conductance_percent": 0.8}, "LAK": {"specific_resistance_fOhm_m2": 1.13, "conductance_per_fOhm_m2": 0.5013, "perfect_crystal's_ballistic_conductance_per_fOhm_m2": 1.16, "percent_of_channels_reflected": 56.6, "program's_estimate_of_the_k_sum's_error_in_the_conductance_percent": 0.8}}, "clean_boundary's_specific_resistance_fOhm_m2": {"r²SCAN": 0.914, "PBEsol": 0.886, "LAK": 0.957}, "added_resistance_fOhm_m2": {"r²SCAN": 0.143, "PBEsol": 0.114, "LAK": 0.172}, "added_as_percent_of_the_clean": {"r²SCAN": 16, "PBEsol": 13, "LAK": 18}, "agreement": "All 3 methods with a value have it raise the resistance, by 13% to 18%.", "in_r²SCAN": {"guest's_neighbours_within_1.25_times_its_shortest_bonds_A": {"Mo": [2.08, 2.09, 2.1, 2.1, 2.15, 2.15]}, "widening_over_the_clean_boundary_A": 0.13, "grains'_slide_from_the_start_A": 0.14, "largest_change_in_a_distance_under_3.5_A_from_the_start_A": 0.17, "guest's_Bader_charge_e": -1.52}, "notes_on_the_results": {"doubts": ["In r²SCAN and PBEsol and LAK this cell or the clean one lacks the second, refined self-consistent run, so their difference is less sure.", "In the transmission's longer slab r²SCAN leaves a force of 0.13 eV/Å on a relaxed atom."]}}], "the_boundary": {"about": "In r²SCAN, for the clean boundary in the periodic bicrystal. A bond joins atoms within 3.8 Å. An atom is disturbed if its neighbours lie, as a root mean square, over a tenth of the shortest bond from their places in either grain.", "lattice_constants_A": [3.151, 3.151, 3.151], "energy_J_m2": 1.934, "excess_volume_A3_per_A2": 0.22, "repeat's_area_A2": 23.3, "the_boundary's_plane_is": "a glide plane", "disturbed_atoms_per_nm2": 25.8, "net_bonds_missing_per_nm2": 0.0, "shortest_distances_A": {"bicrystal": {"Mo–Mo": 2.53}, "bulk": {"Mo–Mo": 2.73}}}, "structure_at_4.3_guests_per_nm2": {"guest's_place_among_the_atoms_between_counted_from_0": 15, "repeat_in_the_plane_A": [[4.4559, 0.0, 0.0], [0.0, 5.225, 0.0]], "lower_crystal": {"fills_the_heights_below_A": 3.472, "vectors_A": [[-4.4559, 0.0, 0.0], [0.0, -5.225, 0.0], [2.2279, -1.425, 0.6717]], "atoms_A": [["Mo", 2.253, 3.925, 6.495]]}, "atoms_between_A": [["Mo", 2.255, 4.399, 3.813], ["Mo", 0.026, 2.983, 4.492], ["Mo", 2.255, 1.555, 5.147], ["Mo", 0.027, 0.138, 5.825], ["Mo", 2.254, 3.936, 6.501], ["Mo", 0.029, 2.514, 7.158], ["Mo", 2.258, 1.09, 7.849], ["Mo", 0.029, 4.894, 8.501], ["Mo", 2.266, 3.461, 9.191], ["Mo", 0.033, 2.052, 9.837], ["Mo", 2.258, 0.598, 10.536], ["Mo", 0.026, 4.415, 11.154], ["Mo", 2.292, 2.975, 11.972], ["Mo", 0.018, 1.51, 12.369], ["Mo", 0.114, 4.077, 13.721], ["N", 1.377, 2.34, 13.74], ["Mo", 2.282, 0.403, 13.961], ["Mo", 4.408, 1.601, 15.068], ["Mo", 2.241, 3.105, 15.496], ["Mo", 4.434, 4.511, 16.279], ["Mo", 2.198, 0.701, 16.927], ["Mo", 4.434, 2.153, 17.625], ["Mo", 2.211, 3.56, 18.273], ["Mo", 4.428, 4.993, 18.96], ["Mo", 2.202, 1.192, 19.618], ["Mo", 4.431, 2.614, 20.302], ["Mo", 2.2, 4.036, 20.966], ["Mo", 4.428, 0.24, 21.628], ["Mo", 2.201, 1.654, 22.308]], "upper_crystal": {"fills_the_heights_above_A": 22.646, "vectors_A": [[4.4559, 0.0, 0.0], [0.0, 5.225, 0.0], [-2.2279, 1.425, 0.6717]], "atoms_A": [["Mo", 2.199, 1.186, 19.623]]}}, "run_times": ["r²SCAN relaxation between two leads, in our DFT code, 2 runs (48 to 49 atoms): 47 to 400 s each on 16 vCPUs (AMD EPYC, Intel Xeon).", "r²SCAN relaxation of a bicrystal and its third vector, in our DFT code, 2 runs (152 to 153 atoms): 222 to 438 s each on 32 vCPUs (AMD EPYC 9755, Intel Xeon).", "r²SCAN relaxation between two leads, in our DFT code (193 atoms): 456 s on 32 vCPUs (AMD EPYC).", "r²SCAN transmission in our DFT code, in which at least one calculation stopped for want of memory (289 atoms): 763 s on 32 vCPUs (AMD EPYC).", "r²SCAN transmission in our DFT code (289 atoms): 622 s on one H100.", "transmission in our DFT code, with no result as it passed its time limit: 36,004 s on 32 vCPUs (Intel Xeon).", "PBEsol transmission in our DFT code (289 atoms): 638 s on one H100.", "LAK transmission in our DFT code, in which at least one calculation stopped for want of memory (289 atoms): 1,817 s on 32 vCPUs (Intel Xeon).", "LAK transmission in our DFT code (289 atoms): 681 s on one H100.", "r²SCAN transmission in our DFT code, 2 runs (72 to 73 atoms): 2,019 to 2,247 s each on 16 vCPUs (Intel Xeon, Intel Xeon 6975P-C).", "PBEsol transmission in our DFT code, 2 runs (72 to 73 atoms): 1,111 to 2,031 s each on 16 vCPUs (AMD EPYC 9R45, Intel Xeon).", "LAK transmission in our DFT code, 2 runs (72 to 73 atoms): 717 to 3,392 s each on 16 vCPUs (AMD EPYC, Intel Xeon).", "r²SCAN relaxation of a bicrystal and its third vector, in our DFT code, 2 runs (38 to 39 atoms): 50 to 106 s each on 16 vCPUs (Intel Xeon)."]}